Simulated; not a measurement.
{"formula": "BaAg2GeAs", "space_group": "I4mm", "property": "plasma frequency and Fermi velocity", "method": {"name": "r²SCAN", "program": "The DFT code and BoltzTraP2 26.3.1", "known_error": "In our tests on 28 metals, its plasma frequencies missed the measured ones by 13% in the median and were mostly too high, most of all in the magnets Fe and FeSn, at 1.7 and 2.6 times the measured."}, "notes": ["BoltzTraP2 interpolated the bands from 161 irreducible k-points. The sums over the Fermi surface are at 300 K, without spin–orbit coupling. The plasma frequency is Drude's, unscreened. All electrons are taken to have one mean free path λ, which isn't calculated. Correlations that make electrons heavier are left out."], "structure": {"cell": {"a": 4.603, "c": 10.97}, "sites": [["Ba", "2a", 0, 0, 0], ["Ag", "4b", 0, 0.5, 0.2497], ["Ge", "2a", 0, 0, 0.6289], ["As", "2a", 0, 0, 0.4012]], "relaxed_in": "r²SCAN", "starting_structure": "a calculated one from the Open Quantum Materials Database"}, "values": {"plasma_frequency_eV": 4.02, "rms_fermi_velocity_1e5_m_per_s": 7.7, "resistivity_times_mean_free_path_1e-16_ohm_m2": 23.7, "lowest_plasma_frequency_eV": 3.79, "highest_plasma_frequency_eV": 4.13, "resistivity_times_mean_free_path_along_best_axis_1e-16_ohm_m2": 23.1, "resistivity_times_mean_free_path_along_worst_axis_1e-16_ohm_m2": 25.0}, "ground_state": {"method": "r²SCAN", "program": "dft", "energy_above_hull_meV_per_atom": 62, "magnetic_order": "none"}, "notes_on_the_results": {"notes": ["The plasma frequency is 4.13 eV in the ab plane and 3.79 along c, with a root mean square of 4.02. On their own k-mesh, these sums have 0.24 states per eV and atom at the Fermi level.", "The resistivity times λ is 23.1 × 10⁻¹⁶ Ω m² in the ab plane and 25.0 along c, with a harmonic mean of 23.7."]}, "run_times": {"this_property": ["r²SCAN single point with band energies, 3 runs (5 atoms, 400 k-points): from 21 s (bands at 66 k-points) to 37 s (bands at 320 k-points) on 4 vCPUs (AMD EPYC), summing to 84 s.", "BoltzTraP2, band interpolation and Boltzmann transport, 2 runs (5 atoms, 2 bands): 5 s (66 irreducible k-points) and 6 s (161 irreducible k-points) on 4 vCPUs (Intel Xeon).", "Together these used 6.3 vCPU-minutes."]}}